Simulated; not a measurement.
{"property": "XPS core-level shifts at a defect", "host": "wurtzite AlN", "formula": "AlN", "space_group": "P6_3mc", "defect": "Ga on a site of Al next to Li on a site of Al", "symbol": "Ga_Al–Li_Al(-2)", "charge": -2, "series": ["Core-level shifts of Ga in wurtzite AlN", "Core-level shifts of Li in wurtzite AlN", "Core-level shifts of the host's atoms around a guest on a site of Al next to Li on a site of Al in wurtzite AlN"], "method": "Every value is calculated by DFT, and not measured, in the plane-wave PAW program VASP 6.6.1. The cell has 160 sites, on a lattice from r²SCAN in our DFT code, with one mean-value k-point, a cutoff of 410 eV, a finer grid for the density than usual and the PAW files Al_GW, Ga_d_GW, Li_GW and N. The start is the lowest state of this charge in an earlier search of many sites, shapes and spins, in r²SCAN and HSE06. Its relaxation is in the meta-GGA r²SCAN, as a closed shell. That state's bonds, charges and core levels are used to choose at most three atoms, within 5.5 Å of the defect. On that structure, r²SCAN, the screened hybrid HSE06 and the GGA PBEsol give each one's binding energy as the difference of two total energies (ΔSCF), without and with a whole core hole. Its electron leaves the cell, the valence electrons relax, and the atoms and the other core electrons are held. The hole has no spin, and there is no spin–orbit coupling. Such an energy holds a constant of the PAW file, so only its shift is given, from a reference in the same supercell. Our own code aligns each cell with the perfect one by its far atoms' core levels, and takes out the potential of a charged defect's images, as Kumagai and Oba's point charges (Phys. Rev. B 89, 195205) in the crystal's calculated static permittivity. Bader charges are from critic2, with the smooth valence density summed in the whole density's basins, so they can differ from all-electron ones. The warm-ups start from neutral atoms' density, which in a charged cell draws a harmless warning from VASP's mixer (BRMIX).", "definitions": "A positive shift is to a higher binding energy. It's that between two peaks of one sample, with one Fermi level, in the limit of few defects. A defect that moves the Fermi level also moves all the peaks together, which isn't counted. A charged defect's own potential is counted, with no screening by free carriers or by a nearby defect of the other sign. The initial-state part is from the Kohn–Sham core level in the ground state, and the screening part is the rest, which is negative where the electrons screen the hole better than at the reference. The final state is the one that an SCF with a closed shell reached, and there are no satellites, widths or intensities. Few atoms lie beside a dilute defect, so a shift doesn't show that its peak could be seen. A small v is a vacancy.", "lab_check": "This method missed its lab check, whose mark was a mean miss of 25%. On 36 shifts of a host's atom with one or two known bonds changed, r²SCAN's mean miss was 0.63 eV, or 56% of the measured shifts' mean size (59% in HSE06 and 52% in PBEsol). Of the 34 that were measured at 0.3 eV or more, it gave 33 the right sign and 1 almost no shift, but it gave the smaller shift of Si–H in silicon the wrong sign. All are lines of O, C, Si, Ge or As, so no metal's line was checked, and none was measured at a lone defect in a bulk crystal. They are of the same bond at a surface, at an interface or in a film, where its strain, screening and charge differ. Our shift was too large in 13 of the 14 where our defect was charged (mostly O–H), and too small in 15 of the 22 where it was neutral. On 6 shifts between two forms of a guest, mostly in heavily doped or implanted samples, r²SCAN's mean miss was 2.55 eV (89%), with every sign right. Most of that miss is from two shifts in SiO₂ between forms of opposite charge, which it made about 2.5 times too large.", "known_error": "In our tests in r²SCAN, a cell about twice as large moved 35 shifts at 16 charged defects by a mean 0.02 eV (1.5% of their mean size) and at most 0.08, and 12 shifts at 6 neutral ones by a mean 0.04 eV (6%) and at most 0.15, at a deep defect in silicon. A cutoff of 600 eV with harder PAW files for the light elements moved 20 shifts by a mean 0.01 eV (0.7%). Like atoms' core levels in the perfect cells differ by up to 0.04 eV, and mostly by under 0.01, so a shift of under 0.1 eV means little. Searching 61 defects again, with three times the random moves, found a lower state at 7 of their 183 stable charges (4%).", "lines": [{"line": "Ga 2p", "atom": "Ga1", "which": "the defect's own Ga", "neighbours_in_r²SCAN": "4 N at 1.88 to 1.98 Å", "Bader_charge_in_r²SCAN_e": 1.59, "against": "the line of Ga_Al(0) in the same crystal", "shift_eV": {"r²SCAN": -1.17, "HSE06": -1.17, "PBEsol": -1.13}, "agreement_between_methods": "The three methods agree on the sign. They span 0.04 eV, or 3% of their mean size.", "parts_in_r²SCAN_eV": {"initial_state": -1.16, "screening": -0.01}, "alignment_and_images_included_in_r²SCAN_eV": -0.89, "reference_sites_in_r²SCAN": [{"neighbours": "4 N at 1.94 to 1.95 Å", "Bader_charge_e": 1.6}]}, {"line": "Li 1s", "atom": "Li2", "which": "the defect's own Li", "neighbours_in_r²SCAN": "4 N at 2.01 to 2.06 Å", "Bader_charge_in_r²SCAN_e": 0.83, "against": "the line of Li_Al(-2) in the same crystal", "shift_eV": {"r²SCAN": -0.02, "HSE06": -0.02, "PBEsol": -0.02}, "agreement_between_methods": "The three methods agree that it's within 0.1 eV of zero. They span 0.00 eV.", "parts_in_r²SCAN_eV": {"initial_state": -0.01, "screening": -0.01}, "alignment_and_images_included_in_r²SCAN_eV": 0.02, "reference_sites_in_r²SCAN": [{"neighbours": "4 N at 2.02 to 2.06 Å", "Bader_charge_e": 0.83}]}, {"line": "N 1s", "atom": "N3", "which": "the N whose bonds the defect changes most, or one of several such, which is on or near a site of its own, 1.9 Å from the nearest part of the defect", "neighbours_in_r²SCAN": "2 Al at 1.81 Å, 1 Ga at 1.88 Å and 1 Li at 2.01 Å", "Bader_charge_in_r²SCAN_e": -2.13, "against": "the line of N in the perfect crystal", "shift_eV": {"r²SCAN": -1.99, "HSE06": -2.01, "PBEsol": -1.89}, "agreement_between_methods": "The three methods agree on the sign. They span 0.12 eV, or 6% of their mean size.", "parts_in_r²SCAN_eV": {"initial_state": -1.81, "screening": -0.18}, "alignment_and_images_included_in_r²SCAN_eV": -0.89, "reference_sites_in_r²SCAN": [{"neighbours": "4 Al at 1.89 to 1.90 Å", "Bader_charge_e": -2.41}]}], "structure_in_r²SCAN": {"shape": "One Ga lies on a 4-fold site of Al, with 4 N at 1.88 to 1.98 Å. One Li lies on a 4-fold site of Al, with 4 N at 2.01 to 2.06 Å. Those two atoms are 3.03 Å apart.", "largest_force_eV_per_Å": 0.02, "nearest_and_most_shifted_atoms": {"columns": "atom, x, y and z (Å from the defect's middle), Bader charge (e), and initial-state shift (eV; Al 2p, Ga 2p, Li 1s and N 1s) from its own site in the perfect crystal, or for one of the defect's own atoms from its reference", "rows": ["Ga1 0.774 0.448 -1.224 +1.59 -1.16", "Li2 -0.774 -0.447 1.224 +0.83 -0.01", "N3 0.892 0.515 0.651 -2.13 -1.81", "N4 -0.809 -0.469 -1.905 -2.22 -0.82", "N5 0.784 2.300 -1.911 -2.23 -0.71", "N6 2.383 -0.472 -1.913 -2.23 -0.71", "N7 -2.430 0.521 0.576 -2.37 -2.08", "N8 -0.765 -2.371 0.574 -2.37 -2.07", "N9 -0.767 -0.445 3.280 -2.37 -1.94", "Al10 0.789 2.236 1.205 +2.41 -1.21", "Al11 2.329 -0.436 1.206 +2.41 -1.22", "Al12 -2.301 0.445 3.672 +2.41 -1.10", "Al13 -0.765 -2.218 3.674 +2.41 -1.08", "Al14 0.770 0.444 3.668 +2.41 -1.10", "Al15 -2.325 0.452 -1.245 +2.41 -1.21", "Al16 -0.771 -2.241 -1.246 +2.41 -1.20"]}, "references": {"Ga_Al(0)": "One Ga lies on a 4-fold site of Al, with 4 N at 1.94 to 1.95 Å.", "Li_Al(-2)": "One Li lies on a 4-fold site of Al, with 4 N at 2.02 to 2.06 Å."}, "primitive_cell_Å": ["3.1071 0.0000 0.0000", "-1.5536 2.6908 0.0000", "0.0000 0.0000 4.9789"], "supercell_matrix": [[-4, 0, 0], [1, -2, 2], [2, 5, 0]], "nearest_image_Å": 12.4}, "run_times": ["r²SCAN relaxation in VASP, with core levels and a triplet's single point, 3 runs (160 atoms): 392 to 1,097 s each on 16 vCPUs (AMD EPYC, Intel Xeon).", "r²SCAN relaxation of the perfect cell in VASP, with core levels (160 atoms): 212 s on 16 vCPUs (AMD EPYC).", "r²SCAN single point in VASP, and its Bader charges in critic2, 4 runs (160 atoms): 326 to 510 s each on 16 vCPUs (AMD EPYC).", "r²SCAN single points without a core hole and with each, in VASP, from a semilocal warm-up, 4 runs (160 atoms): 349 to 1,147 s each on 16 vCPUs (AMD EPYC, Intel Xeon).", "HSE06 single point without a core hole, in VASP, from a semilocal warm-up, 4 runs (160 atoms): 581 to 750 s each on 16 vCPUs (AMD EPYC, Intel Xeon).", "HSE06 single point with a core hole, in VASP, from a semilocal warm-up, 6 runs (160 atoms): 332 to 724 s each on 16 vCPUs (AMD EPYC, Intel Xeon).", "PBEsol single points without a core hole and with each, in VASP, from a semilocal warm-up, 4 runs (160 atoms): 110 to 514 s each on 16 vCPUs (AMD EPYC).", "PBEsol single point without a core hole, in VASP, from a semilocal warm-up (160 atoms): 184 s on 16 vCPUs (AMD EPYC)."]}